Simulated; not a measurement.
{"formula": "LiPbPuO5", "space_group": "C2/c", "property": "magnetic ground state among collinear orders", "method": {"name": "r²SCAN", "program": "dft", "known_error": "On compounds of Ce, Yb and the actinides in our tests, it told rightly whether a magnet has a net moment or is an antiferromagnet in 29 of 41, and gave moments to 30 of 43 that have no magnetic order."}, "notes": ["The moments are spins alone, and a site's is that within a sphere whose radius is about 0.4 of its atom's shortest bond.", "A label such as O2 counts that element's sites, in the structure's order.", "The values with spin–orbit coupling rest on a further run, with no atom moved and the spins started along c. All the others leave it out. A small change in an actinide's spin doesn't show that the coupling matters little.", "A partly filled 5f shell has several states in r²SCAN, and a calculation can end in one that is up to 0.1 eV per atom above the lowest, with another gap and another ranking of the magnetic orders.", "The moments on plutonium are the spins alone, without the orbital moment, which opposes the spin and is usually as large or larger. The real moments on plutonium, and their order, may be quite different, or they may vanish.", "r²SCAN puts the filled 5f levels of plutonium too high and the empty ones too low, so the real gap may be much wider than r²SCAN's, as it was by 1.5 to 2 eV in our tests of three dioxides.", "With spin–orbit coupling a gap in r²SCAN is usually too narrow, so it needn't be nearer the real one than the gap without."], "caution": "Some of these results are doubtful; see the notes after them.", "values": {"magnetic_order": "antiferromagnetic", "kind_of_order_is_decided_in_this_method": true, "net_moment_μB_per_formula_unit": 0.0, "site_moments_μB": {"Pu": [1.05, -1.05], "O2": [0.05, -0.05], "O3": [0.07, -0.07]}, "with_spin_orbit": {"sizes_of_spin_moments_μB": {"Pu": 0.98}}, "without_it_on_the_same_k_points": {"sizes_of_spin_moments_μB": {"Pu": 1.05}}, "list_of_orders": [{"order": "spins opposed in all of the Pu–Pu pairs at 4.07 Å and all at 5.91 Å", "energy_meV_per_magnetic_atom": -3.2}, {"order": "the ground state's order (spins opposed in all of the Pu–Pu pairs at 4.07 Å and none at 5.91 Å)", "energy_meV_per_magnetic_atom": -3.1}, {"order": "spins opposed in all of the Pu–Pu pairs at 4.07 Å and half at 5.91 Å", "energy_meV_per_magnetic_atom": -3.0}, {"order": "spins opposed in half of the Pu–Pu pairs at 4.07 Å and all at 5.91 Å", "energy_meV_per_magnetic_atom": -1.7}, {"order": "parallel spins", "energy_meV_per_magnetic_atom": 0}]}, "structure": {"cell": {"a": 7.086, "b": 9.461, "c": 8.023, "beta": 115.23}, "sites": [["Li", "4e", 0, 0.0539, 0.25], ["Pb", "4e", 0, 0.434, 0.25], ["Pu", "4c", 0.25, 0.25, 0], ["O", "4e", 0, 0.6782, 0.25], ["O", "8f", 0.0592, 0.1919, 0.0897], ["O", "8f", 0.2459, 0.445, 0.0932]], "relaxed_in": "r²SCAN", "starting_structure": "a calculated one from the Alexandria database"}, "ground_state": {"method": "r²SCAN", "program": "dft", "energy_above_hull_meV_per_atom": 48}, "notes_on_the_results": {"notes": ["By their coarse meshes of k-points, the list's energies can be several meV off.", "Spins are opposed in all of the Pu–Pu pairs at 4.07 Å. The spins form alternating (001) layers, 3.6 Å apart. The pairs that O bridges at over 140° are Pu–O–Pu at 4.07 Å (143°), all opposed.", "This is the lowest state found from nine collinear starts. The list's distances and energies, per Pu, are from rougher runs with fewer k-points, on the structure relaxed from parallel spins. With the full k-points, and relaxed only where that promised a gain, this state lies 3.1 meV per Pu below parallel spins. Relaxing this order promised next to no gain, so its structure is the one to which the parallel start relaxed. The order that is lowest in the list has no final run to set against this one, so the pattern of the opposed spins is in doubt. The list leaves out further states, from −1.6 up."]}}